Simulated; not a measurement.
{"fragment": "Ru(cod)(CO)3", "formula": "RuC11H12O3", "covered_by": "cod*, 2 in the cell, or 1.3 a nm²", "abbreviations": {"cod": "1,5-cyclooctadiene, C8H12"}, "face": "Ru(0001)", "about": "Part of a network of reactions for the thermal atomic layer deposition of Ru on itself. The slab was cut from the crystal at rev-vdW-DF2's lattice (a = 2.711, c = 4.276 Å), and is 6.4 Å thick, with its lowest 50% of atoms held. In rev-vdW-DF2's tests of this slab with Cl, CO and an adatom, a finer k-mesh than the energies' moved an energy of adsorption by up to 0.01 eV (0.5%), a wider cell (where the site was the same) by 0.01 eV (0.6%), and more held layers by 0.07 eV (3.3%), where the percentages are of those energies' mean size.", "method": "Plane-wave PAW DFT in our DFT code. rev-vdW-DF2 made the structures and vibrations, from starts that learned potentials proposed, and r²SCAN+rVV10, optB88-vdW and RPBE are single points on those structures. optB88-vdW is close kin to rev-vdW-DF2, so their agreement shows little. RPBE has no dispersion, so it binds large fragments too weakly, to the slab and to each other. A star marks what is adsorbed. Energies are electronic, with no zero-point energy unless they say so. PET-MAD ran with D3 dispersion. The slab is Ru100, with its lowest 50 atoms held, in a cell of 1.59 nm² by 25 Å, with a dipole correction. Its k-mesh is 2×2 shifted for structures and 3×3 shifted for energies, which are extrapolated from a Gaussian smearing of 0.2 eV. Each energy had a search for lower electronic states. rev-vdW-DF2's also tested for a magnet, and the other methods have spin only where it found one. In a bond or a structure the slab's atoms are marked (s) and the layer's (l), and z is from the slab's highest atom under the layer alone. Atoms count as bonded within 1.22 times the sum of their covalent radii plus 0.1 Å, and hollows of different stacking aren't told apart. Wavenumbers are with the slab held still, so by the reduced mass the stretch of a bond to one of its atoms is too low, by up to about half where that atom is much the lighter. The layer is held still too, so the stretch of a heavy atom's bond to one of its light atoms can be several times too low. The layer's copies are spectators, and whatever the equation names is added to them. Every structure has that same count, which stay whole on the slab but are arranged anew, and its energy is taken against the layer alone, as its own search arranged it, which needn't be the lowest way. What is added can squeeze the spectators into the rest of a small cell, which can cost more than on a wide face at this coverage. Only a metal atom that is added, bare or in a complex, may bond to spectators, and not if one of its ligands is their like. Any other bond to one counts as another species, and so as another step. Whether such a layer would form, or last at a process's temperature, isn't tested here.", "the_layer_alone_in_rev-vdW-DF2": {"copies_by_their_bonds": {"C to 2 Ru (×4); H to 1 Ru (×4)": 1, "C to 1 Ru (×4); H to 1 Ru (×2)": 1}}, "known_errors": ["Against 9 binding energies of H, O and small molecules on Ru, Rh and Ir, derived from measurements, the mean absolute error was 0.33 eV (29% of the mean size) in rev-vdW-DF2, 0.49 (43%) in r²SCAN+rVV10, 0.33 (29%) in optB88-vdW and 0.29 (25%) in RPBE. In rev-vdW-DF2, all of them were too strong. RPBE's error is mostly that of NH₃ and two alkanes, which it binds too weakly or not at all. In rev-vdW-DF2, 7 differences between them of over 0.2 eV (0.61 on average) were 25% off, and 100% had the right sign. So rev-vdW-DF2 missed our pass mark (0.2 eV and 25%, with differences under 50% off and 85% right in sign). Trends between faces are barely tested. No measured case had a halogen, a precursor or a large ligand, or was on Mo or a compound.", "In all 26 whole reactions that were checked against tabulated enthalpies (of metal halides, carbonyls and RuO₄), all four methods put the way from the gaseous precursor to the film too far uphill, by a mean 1.6 to 1.9 eV a molecule (47% to 57% of the mean size). Their spread doesn't show this error, and how it's shared among the steps is unknown.", "That check is of clean faces. Among spectators only two values were checked, water's binding among O on Ru and CO's barrier to burning among O on Rh (with 0.44 of a layer, against the measured 0.5), and the mean absolute error was 0.18 eV (20% of the mean size) in rev-vdW-DF2, 0.33 (37%) in r²SCAN+rVV10, 0.18 (21%) in optB88-vdW and 0.27 (30%) in RPBE. These are too few for a pass.", "A lower arrangement may exist. A fragment that is no step's reactant has seldom had such a start.", "Of 161 random states and tops on covered faces, a search twice as long from another seed found one lower by over 0.1 eV for 29 (18%), by 1.12 eV at most, and only a higher one for 25. It found one for 1 of the 2 that had none.", "In 14 random cases with no spin in the narrower cells, VASP's r²SCAN+rVV10 gave the saddles' heights over their two ends within 0.008 eV of this program's on average (1.0% of their mean size), and 0.04 eV at worst."], "search": "The learned potential PET-MAD relaxed 56 starts, and then 32 changes to the lowest. The starts brought the free molecule down onto the layer or into a hole in it, or took its poses from the clean face, so a lower form may lie behind a barrier. Another learned potential relaxed the lowest again. DFT relaxed 4 of the proposed structures.", "reaction": "Ru(cod)(CO)3(g) → Ru(cod)(CO)3*", "its_energy_eV": {"covered": {"rev-vdW-DF2": -4.14, "r²SCAN+rVV10": -4.76, "optB88-vdW": -4.02, "RPBE": -1.0, "range": "3.76 eV, 108% of their mean size (0.74 eV without RPBE)", "signs": "agree"}, "clean": {"rev-vdW-DF2": -4.11, "r²SCAN+rVV10": -4.78, "optB88-vdW": -3.94, "RPBE": -1.34}}, "rise_from_the_clean_face_eV": {"rev-vdW-DF2": -0.03, "r²SCAN+rVV10": 0.02, "optB88-vdW": -0.08, "RPBE": 0.33, "range": "0.41 eV, 357% of their mean size (0.10 eV without RPBE)", "signs": "differ, but only by RPBE's"}, "entrance": "PET-MAD pressed the molecule through the layer onto the slab and lifted it off in several ways, and DFT relaxed only the highest point of the lowest one or two, with the height of its centre held and springs that keep its bonds from stretching far, which can raise it. A point whose layer then moved by over 0.8 Å is passed over, so the easiest way in may be lower. It lay 4.8 Å from the slab, and at -0.32 eV against the free molecule in rev-vdW-DF2. So no clear barrier over the gas was seen, but the potential may hide one further in.", "in_rev-vdW-DF2": {"bonded": "Ru to 3 Ru; C to 3 Ru (×3); O to 1 Ru (×3)", "bonded_on_the_clean_face": "Ru to 2 Ru; C to 3 Ru (×2); C to 2 Ru; O to 1 Ru", "bonds_to_the_slab_Å": {"Ru1–Ru(s)": [2.67, 2.74, 3.0], "C22–Ru(s)": [2.12, 2.15, 2.2], "O23–Ru(s)": [2.16], "C24–Ru(s)": [2.06, 2.18, 2.31], "O25–Ru(s)": [2.29], "C26–Ru(s)": [2.11, 2.2, 2.22], "O27–Ru(s)": [2.18]}, "own_bonds_Å": {"Ru1–C2": 2.19, "Ru1–C4": 2.21, "C2–C4": 1.42, "C4–C6": 1.52, "C6–C9": 1.54, "Ru1–C12": 2.28, "C9–C12": 1.51, "Ru1–C14": 2.27, "C12–C14": 1.4, "C14–C16": 1.52, "C2–C19": 1.51, "C16–C19": 1.54, "Ru1–C22": 2.09, "C22–O23": 1.27, "Ru1–C24": 2.25, "C24–O25": 1.25, "Ru1–C26": 2.09, "C26–O27": 1.26}, "bader_charge_e": -1.68, "bader_charges_e": {"Ru1": 0.64, "C2": -0.1, "C4": -0.11, "C6": 0.06, "C9": 0.05, "C12": -0.11, "C14": -0.1, "C16": 0.06, "C19": 0.06, "C22": 0.32, "O23": -1.08, "C24": 0.4, "O25": -1.09, "C26": 0.35, "O27": -1.08}, "work_function_eV": {"the_layer_alone": 3.68, "with_it": 3.65}, "wavenumbers_cm-1": "49 66 84 92 116 138 153 161 170 183 204 229 244 253 263 279 303 316 329 340 348 362 363 376 400 421 424 444 467 495 521 560 675 681 778 793 820 834 848 855 878 961 970 976 994 1004 1057 1086 1148 1165 1172 1203 1219 1234 1282 1287 1319 1321 1327 1341 1353 1357 1372 1417 1422 1437 1446 1459 1478 2879 2883 2934 2942 2960 2963 2979 2983 2988 3032 3033 3042", "to_the_nearest_spectators_Å": ["H15–H(l) 2.36", "O23–H(l) 2.50"], "structure_Å": "Ru1 0.00 0.00 1.84; C2 0.86 0.91 3.64; H3 1.42 1.81 3.34; C4 -0.55 1.04 3.71; H5 -0.96 2.01 3.39; C6 -1.42 0.26 4.69; H7 -2.27 0.90 4.99; H8 -0.84 0.06 5.61; C9 -1.96 -1.05 4.09; H10 -2.14 -1.80 4.89; H11 -2.94 -0.85 3.62; C12 -1.05 -1.63 3.04; H13 -1.55 -2.26 2.29; C14 0.33 -1.80 3.18; H15 0.80 -2.54 2.52; C16 1.10 -1.48 4.45; H17 0.43 -1.62 5.32; H18 1.91 -2.22 4.57; C19 1.68 -0.06 4.44; H20 1.82 0.31 5.48; H21 2.69 -0.10 3.99; C22 0.41 1.90 1.08; O23 0.41 3.04 1.64; C24 -2.11 0.17 1.10; O25 -3.05 0.71 1.73; C26 1.82 -0.70 1.09; O27 2.81 -1.23 1.67; Ru(s) 0.55 -1.38 -0.45; Ru(s) -0.87 1.11 -0.42; Ru(s) 1.89 1.05 -0.24; Ru(s) 0.56 3.45 -0.48; Ru(s) -2.06 -1.27 -0.37; Ru(s) -3.56 1.05 -0.48; Ru(s) 3.29 -1.30 -0.46; H(l) -0.44 -4.33 1.62; H(l) 1.24 5.34 2.10"}, "doubts": ["Some of these results are doubtful; see the notes after them."], "notes_on_the_results": {"doubts": ["In rev-vdW-DF2 2 of 4 starts of Ru(cod)(CO)3* didn't stay as they were. The lowest of those became Ru(cod)(CO)2* + CO*, 0.41 eV below the given state, which may be short-lived.", "Ru(cod)(CO)3* on the clean face has a ligand that touches its Ru only by another atom than the usual C, which is 2.65 Å away.", "Ru(cod)(CO)3* on the clean face has a ligand that touches its Ru only by another atom than the usual C, which is 2.76 Å away."]}, "run_times": ["a search for a fragment's layers with the learned potential PET-MAD (260 atoms): 7,534 s on 16 vCPUs (AMD EPYC).", "anneals by molecular dynamics, and relaxations with a learned potential, and not DFT (140 atoms): 61 s on one shared H100.", "relaxations with a learned potential, and not DFT, 2 runs (140 to 167 atoms): 1 to 3 s each on one shared H100.", "rev-vdW-DF2 relaxation of a slab in our DFT code, 8 runs (140 to 167 atoms): 224 to 1,025 s each on 16 vCPUs (AMD EPYC, Intel Xeon).", "rev-vdW-DF2 single point on a slab in our DFT code, with a search for lower electronic states, 4 runs (140 to 167 atoms): 100 to 1,228 s each on 16 vCPUs (AMD EPYC, Intel Xeon).", "a search for a fragment's poses with the learned potential PET-MAD (127 atoms): 1,693 s on 16 vCPUs (Intel Xeon).", "a search for a fragment's poses among spectators with the learned potential PET-MAD (167 atoms): 2,748 s on 16 vCPUs (Intel Xeon).", "r²SCAN+rVV10 single point on a slab in our DFT code, with a search for lower electronic states, 4 runs (140 to 167 atoms): 619 to 1,438 s each on 16 vCPUs (AMD EPYC, Intel Xeon).", "optB88-vdW single point on a slab in our DFT code, with a search for lower electronic states, 4 runs (140 to 167 atoms): 163 to 472 s each on 16 vCPUs (AMD EPYC, Intel Xeon).", "RPBE single point on a slab in our DFT code, with a search for lower electronic states, 4 runs (140 to 167 atoms): 101 to 248 s each on 16 vCPUs (AMD EPYC, Intel Xeon).", "rev-vdW-DF2 force constants of an adsorbate by finite differences in our DFT code, 5 runs (167 atoms): 1,036 to 2,689 s each on 16 vCPUs (AMD EPYC, Intel Xeon).", "rev-vdW-DF2 relaxation with a molecule's height held in our DFT code, with the learned potential PET-MAD choosing the steps, 2 runs (167 atoms): 398 to 2,035 s each on 16 vCPUs (AMD EPYC, Intel Xeon).", "a run of our DFT code that needed more memory, 2 runs (140 to 167 atoms): 372 to 558 s each on 16 vCPUs (Intel Xeon).", "rev-vdW-DF2 single point on a slab in our DFT code, with a search for lower electronic states, 2 runs (140 to 167 atoms): 590 to 1,066 s each on 32 vCPUs (AMD EPYC, Intel Xeon)."]}